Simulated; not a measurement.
{"material": "amorphous Hf₀.₈Si₀.₂O₂ on Si₃Ge", "family": "amorphous insulators on silicon, germanium and other cubic channels", "design": {"channel": "Si3Ge", "host": "Hf", "guest": "Si", "share": 0.2, "nitrogen": 0}, "what": "one cell of amorphous Hf₀.₈Si₀.₂O₂", "formula": "Hf28O70Si7", "method": "Quenched from the melt with the learned potential PET-MAD, which also gave the vibrations, and relaxed with its cell in r²SCAN (our DFT code). The gap with vibrations is from one snapshot, so its difference from the gap at rest is noisy. A gap is at Γ. It passes over one filled level for every 20 anions, and up to as many empty ones that are spread over fewer than ten atoms. The optical permittivity is from r²SCAN in VASP.", "check_against_measurements": {"summary": "This method failed its check, against internal photoemission from one group on 12 channels and photoemission from seven groups on silicon. Between channels, a change in the insulator's conduction edge over the channel's valence edge was 0.68 eV off (root mean square), where 0.5 was allowed and predicting no change gives 0.70. A change of insulator was 0.69 eV off for electrons, against 0.64, and 0.87 for holes, against 0.92. Without silica, both were about twice as far off as predicting no change. Against internal photoemission, the conduction edges of insulators other than silica lay 0.5 eV too low on silicon, on average, and 0.5 eV too high on germanium. Barriers for holes were 0.7 eV too high on average, and Al₂O₃'s and HfO₂'s on silicon 0.9 to 2.3 eV too high. Nine of the alloy channels weren't compared, SiGe among them. The channel's gap, which the barrier for electrons subtracts, is unchecked, as are the density, the permittivity and the bonds.", "properties": {}}, "caveats": ["By our own rule, a cell is partly crystallised if its cations' strongest Bragg peak is over half a perfect crystal's. Glassy ones have 0.15 to 0.4 of it, and some lie between.", "The hybrid's gaps of these glasses can miss those of real films by about 2 eV either way. Silica's is 9.9 eV against a measured 8.9 (Afanas'ev and Stesmans, 2000)."], "quench_ps": 13.8, "partly_crystallised": false, "density_g_cm3": 7.239, "optical_permittivity_zz": 3.433, "gap_ev": {"r2scan": 4.661, "hse06": 5.772, "dielectric_dependent_pbe0": 6.93, "dielectric_dependent_pbe0_with_vibrations": 6.595}, "cations": {"Hf": {"anions_around": 6.286, "median_bond_angstrom": 2.106}, "Si": {"anions_around": 4.143, "median_bond_angstrom": 1.634}}, "largest_force_left_ev_angstrom": 0.047, "structure_from_learned_potential": {"lattice_angstrom": [[11.418, 0.0, 0.0], [0.0, 11.418, 0.0], [0.0, 0.0, 11.418]], "sites_fractional": [["O", 0.9165, 0.7112, 0.8195], ["O", 0.3108, 0.3792, 0.4665], ["O", 0.5703, 0.293, 0.4035], ["O", 0.6112, 0.8054, 0.1878], ["O", 0.2864, 0.5346, 0.6762], ["O", 0.2425, 0.6988, 0.4706], ["Hf", 0.9458, 0.1569, 0.7975], ["Hf", 0.6617, 0.9519, 0.5053], ["Hf", 0.1147, 0.5223, 0.6076], ["Hf", 0.4181, 0.8573, 0.1577], ["Hf", 0.4639, 0.4288, 0.3958], ["Hf", 0.5925, 0.6744, 0.317], ["Hf", 0.1851, 0.8264, 0.588], ["O", 0.0565, 0.5197, 0.7801], ["O", 0.1006, 0.1213, 0.7209], ["O", 0.357, 0.6014, 0.8719], ["Hf", 0.0401, 0.1614, 0.0958], ["O", 0.1466, 0.3526, 0.6208], ["O", 0.0945, 0.0258, 0.2142], ["Hf", 0.2357, 0.1715, 0.8276], ["O", 0.9241, 0.618, 0.3617], ["O", 0.9688, 0.3387, 0.0672], ["Si", 0.824, 0.1781, 0.5153], ["Hf", 0.6976, 0.3423, 0.2792], ["O", 0.4761, 0.2235, 0.6868], ["O", 0.3035, 0.0993, 0.9708], ["O", 0.283, 0.7585, 0.7086], ["O", 0.439, 0.6911, 0.2297], ["O", 0.7954, 0.7419, 0.0691], ["O", 0.5953, 0.4897, 0.2787], ["Si", 0.3393, 0.9719, 0.9176], ["Hf", 0.7484, 0.1218, 0.1063], ["O", 0.3845, 0.0207, 0.2296], ["Hf", 0.6149, 0.5697, 0.6178], ["O", 0.0791, 0.427, 0.2497], ["O", 0.221, 0.8919, 0.9063], ["O", 0.9932, 0.574, 0.1099], ["O", 0.0737, 0.0367, 0.4489], ["Hf", 0.4213, 0.0507, 0.6155], ["O", 0.0309, 0.8346, 0.0353], ["O", 0.3914, 0.3198, 0.2678], ["O", 0.4416, 0.9089, 0.9899], ["O", 0.2871, 0.9581, 0.5291], ["Hf", 0.8126, 0.3452, 0.9625], ["O", 0.8613, 0.0059, 0.7839], ["O", 0.8668, 0.1648, 0.9758], ["O", 0.172, 0.2388, 0.1636], ["Hf", 0.9539, 0.9819, 0.3206], ["O", 0.2381, 0.6167, 0.2732], ["O", 0.2834, 0.1801, 0.627], ["Hf", 0.9516, 0.4211, 0.391], ["O", 0.2694, 0.1533, 0.3837], ["O", 0.2569, 0.8112, 0.1105], ["Si", 0.052, 0.4471, 0.1128], ["O", 0.3305, 0.8363, 0.3295], ["O", 0.1086, 0.5043, 0.4387], ["O", 0.3544, 0.0183, 0.7802], ["O", 0.0828, 0.1665, 0.9245], ["O", 0.8913, 0.1159, 0.2045], ["O", 0.1699, 0.4435, 0.0339], ["Hf", 0.8555, 0.6704, 0.5125], ["O", 0.5151, 0.0623, 0.4554], ["O", 0.674, 0.2629, 0.8761], ["O", 0.9227, 0.4977, 0.5732], ["O", 0.1413, 0.6715, 0.9456], ["O", 0.2794, 0.3428, 0.8187], ["Hf", 0.2242, 0.9842, 0.339], ["Hf", 0.2122, 0.315, 0.3117], ["Hf", 0.939, 0.6891, 0.9943], ["Si", 0.3635, 0.647, 0.7385], ["O", 0.5664, 0.9557, 0.6454], ["O", 0.0615, 0.276, 0.4087], ["Hf", 0.0961, 0.6668, 0.3589], ["Si", 0.7411, 0.8476, 0.143], ["O", 0.6104, 0.8156, 0.422], ["Hf", 0.2062, 0.5137, 0.8851], ["O", 0.8151, 0.0555, 0.439], ["Hf", 0.3397, 0.3514, 0.6412], ["O", 0.771, 0.6459, 0.6719], ["O", 0.9379, 0.1858, 0.5999], ["O", 0.447, 0.6154, 0.4206], ["Hf", 0.9031, 0.8557, 0.7182], ["O", 0.0605, 0.8939, 0.6837], ["O", 0.5023, 0.4328, 0.585], ["Hf", 0.1172, 0.1775, 0.5486], ["O", 0.078, 0.844, 0.3516], ["O", 0.7156, 0.1686, 0.6074], ["O", 0.8256, 0.8792, 0.2553], ["O", 0.8347, 0.518, 0.9296], ["O", 0.0366, 0.6992, 0.558], ["O", 0.7172, 0.9612, 0.0621], ["Si", 0.3372, 0.6903, 0.3467], ["O", 0.8147, 0.2917, 0.4291], ["O", 0.8194, 0.8445, 0.5583], ["O", 0.7168, 0.3045, 0.1057], ["Hf", 0.467, 0.1571, 0.3123], ["Hf", 0.8728, 0.5212, 0.7584], ["Hf", 0.6367, 0.2807, 0.7139], ["O", 0.8917, 0.3299, 0.7978], ["O", 0.6928, 0.6014, 0.4615], ["O", 0.7009, 0.4449, 0.7104], ["O", 0.8388, 0.4329, 0.2641], ["O", 0.4949, 0.6639, 0.6933], ["O", 0.6238, 0.1519, 0.2324], ["Si", 0.1663, 0.8022, 0.0021]]}, "structure_after_r2scan": {"lattice_angstrom": [[11.242, 0.347, -0.304], [0.347, 11.103, -0.088], [-0.304, -0.088, 11.624]], "sites_fractional": [["O", 0.9195, 0.7107, 0.8151], ["O", 0.3201, 0.3798, 0.4742], ["O", 0.5775, 0.2855, 0.4058], ["O", 0.6111, 0.7968, 0.1966], ["O", 0.2961, 0.5206, 0.6777], ["O", 0.2245, 0.6855, 0.4564], ["Hf", 0.9522, 0.1593, 0.8136], ["Hf", 0.6744, 0.9577, 0.5116], ["Hf", 0.1215, 0.5534, 0.6045], ["Hf", 0.4126, 0.8438, 0.1571], ["Hf", 0.4675, 0.4281, 0.405], ["Hf", 0.5995, 0.6613, 0.3221], ["Hf", 0.1543, 0.8433, 0.543], ["O", 0.0686, 0.5194, 0.7702], ["O", 0.105, 0.1444, 0.7361], ["O", 0.3431, 0.6175, 0.8665], ["Hf", 0.0388, 0.1668, 0.1045], ["O", 0.1517, 0.3578, 0.6134], ["O", 0.0967, 0.021, 0.2222], ["Hf", 0.2466, 0.1652, 0.8415], ["O", 0.9127, 0.6182, 0.3681], ["O", 0.9617, 0.3526, 0.0717], ["Si", 0.823, 0.1778, 0.5138], ["Hf", 0.6953, 0.3356, 0.2743], ["O", 0.4827, 0.2095, 0.682], ["O", 0.3246, 0.0786, 0.9765], ["O", 0.2358, 0.734, 0.6761], ["O", 0.438, 0.6835, 0.2409], ["O", 0.7856, 0.749, 0.0573], ["O", 0.5846, 0.4832, 0.2765], ["Si", 0.3508, 0.9477, 0.9144], ["Hf", 0.7428, 0.1271, 0.0951], ["O", 0.3937, 0.0106, 0.2325], ["Hf", 0.6086, 0.5819, 0.6189], ["O", 0.0706, 0.4441, 0.2525], ["O", 0.2235, 0.8823, 0.8963], ["O", 0.0072, 0.603, 0.1285], ["O", 0.0927, 0.026, 0.4522], ["Hf", 0.4252, 0.0326, 0.6192], ["O", 0.0209, 0.8553, 0.0115], ["O", 0.389, 0.326, 0.2752], ["O", 0.4461, 0.8672, 0.9916], ["O", 0.3023, 0.9415, 0.5236], ["Hf", 0.8035, 0.359, 0.9578], ["O", 0.8729, 0.0085, 0.7885], ["O", 0.8669, 0.1722, 0.9774], ["O", 0.1671, 0.244, 0.1818], ["Hf", 0.9538, 0.9803, 0.3178], ["O", 0.2588, 0.5735, 0.2829], ["O", 0.2826, 0.1653, 0.6328], ["Hf", 0.9388, 0.4246, 0.4044], ["O", 0.2904, 0.1606, 0.3841], ["O", 0.2462, 0.8104, 0.1063], ["Si", 0.0497, 0.4582, 0.1137], ["O", 0.3098, 0.8262, 0.3254], ["O", 0.1045, 0.5031, 0.4397], ["O", 0.3684, 0.9996, 0.7835], ["O", 0.0943, 0.1592, 0.9422], ["O", 0.8873, 0.1228, 0.2007], ["O", 0.161, 0.4453, 0.0316], ["Hf", 0.8348, 0.6893, 0.5084], ["O", 0.5178, 0.0537, 0.4545], ["O", 0.6698, 0.2819, 0.8595], ["O", 0.923, 0.5043, 0.5746], ["O", 0.1303, 0.6703, 0.9483], ["O", 0.2881, 0.3359, 0.8266], ["Hf", 0.2397, 0.9987, 0.3388], ["Hf", 0.2104, 0.3346, 0.327], ["Hf", 0.9337, 0.6982, 0.9878], ["Si", 0.3462, 0.6508, 0.7316], ["O", 0.5813, 0.9385, 0.6424], ["O", 0.0608, 0.2744, 0.4096], ["Hf", 0.0845, 0.6382, 0.3192], ["Si", 0.7279, 0.8505, 0.1398], ["O", 0.6724, 0.7947, 0.4299], ["Hf", 0.2085, 0.5104, 0.8857], ["O", 0.8234, 0.0576, 0.4309], ["Hf", 0.3386, 0.3401, 0.6444], ["O", 0.7614, 0.6637, 0.6638], ["O", 0.936, 0.1865, 0.6036], ["O", 0.4571, 0.6235, 0.4353], ["Hf", 0.932, 0.8591, 0.7172], ["O", 0.0753, 0.9237, 0.6703], ["O", 0.5144, 0.4226, 0.5971], ["Hf", 0.1111, 0.1857, 0.5621], ["O", 0.049, 0.8209, 0.3648], ["O", 0.7132, 0.1584, 0.5964], ["O", 0.8253, 0.8868, 0.2417], ["O", 0.8498, 0.5308, 0.9286], ["O", 0.0121, 0.7127, 0.5825], ["O", 0.6856, 0.9676, 0.0638], ["Si", 0.3328, 0.6795, 0.3531], ["O", 0.8091, 0.2972, 0.4353], ["O", 0.8322, 0.8687, 0.5712], ["O", 0.709, 0.3132, 0.096], ["Hf", 0.4713, 0.1569, 0.3134], ["Hf", 0.8782, 0.5299, 0.7518], ["Hf", 0.6349, 0.2906, 0.6959], ["O", 0.8964, 0.3355, 0.8055], ["O", 0.6886, 0.5713, 0.4653], ["O", 0.7083, 0.4577, 0.711], ["O", 0.8329, 0.4282, 0.2656], ["O", 0.4774, 0.6745, 0.6939], ["O", 0.6244, 0.1592, 0.2246], ["Si", 0.159, 0.8069, 0.9918]]}, "run_times": ["r²SCAN and HSE06 on the channel's crystal in our DFT code (8 atoms): 120 s on 16 vCPUs (Intel Xeon).", "melt, quench and vibrations of the glass with PET-MAD, 6 runs (105 atoms): 2,193 to 2,435 s each on 4 vCPUs (AMD EPYC).", "r²SCAN relaxation of the glass in our DFT code, 6 runs (105 atoms): 224 to 977 s each on 16 vCPUs (AMD EPYC, Intel Xeon).", "levels of the glass in our DFT code, once with HSE06 and twice with dielectric-dependent PBE0, 6 runs (105 atoms): 405 to 776 s each on 16 vCPUs (AMD EPYC, Intel Xeon).", "melt and quench of the insulator on the channel with PET-MAD, 10 runs (224 atoms): 981 to 1,830 s each on 16 vCPUs (AMD EPYC).", "r²SCAN relaxation of the stack in our DFT code, 10 runs (224 atoms): 171 to 365 s each on 16 vCPUs (AMD EPYC, Intel Xeon)."]}